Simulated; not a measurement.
{"formula": "C22H22CoN4O6", "space_group": "P-1", "property": "effective masses", "method": {"name": "r²SCAN+rVV10 without spin–orbit coupling or phonons, as the bare bands' conductivity masses, averaged over each edge's carriers at 300 K", "program": "The DFT code and BoltzTraP2 26.3.1", "known_error": "We have no test on magnets or on bands as narrow as its electrons' and holes', whose masses depend strongly on the functional, and whose real carriers often hop as small polarons."}, "notes": ["A carrier's mass is the harmonic mean over directions.", "The distance to the next band is the least at one k-point, among the states within 0.1 eV of the edge.", "A density-of-states mass is that of one band with both spins which would hold as many carriers.", "The moments are held in their order, which a real crystal may have lost at 300 K. Another order, even of nearly the same energy, can halve or double a heavy mass.", "Values are capped at 50 mₑ. A heavier mass is only rough, and the interpolation's noise can make it far too light.", "Coordinates of k are in the reciprocal axes of the conventional cell.", "The remaining notes are on the crystal's structure and ground state.", "Without a U, the gap in r²SCAN+rVV10 of a compound with moments on an open d shell can be several times too narrow.", "r²SCAN+rVV10 can choose the wrong magnetic order, or give one to a crystal that really has none."], "caution": "Some of these results are doubtful; see the notes after them.", "structure": {"cell": {"a": 6.606, "b": 8.459, "c": 9.787, "alpha": 96.05, "beta": 94.95, "gamma": 93.97}, "sites": [["N", "2i", 0.0124, 0.5373, 0.5663], ["N", "2i", 0.1, 0.7668, 0.9591], ["H", "2i", 0.0121, 0.7574, 0.7517], ["H", "2i", 0.1536, 0.8927, 0.4026], ["H", "2i", 0.195, 0.7547, 0.1638], ["H", "2i", 0.1835, 0.2682, 0.5124], ["H", "2i", 0.1781, 0.2259, 0.6868], ["H", "2i", 0.2995, 0.3514, 0.8828], ["H", "2i", 0.2922, 0.8276, 0.6327], ["H", "2i", 0.3347, -0.0042, 0.8716], ["H", "2i", 0.3305, 0.4873, 0.1213], ["H", "2i", 0.3516, 0.1202, 1.0015], ["H", "2i", 0.3889, 0.336, 0.6385], ["Co", "1a", 0, 0, 0], ["C", "2i", 0.0843, 0.6941, 0.8306], ["C", "2i", 0.1245, 0.4666, 0.6529], ["C", "2i", 0.1535, 0.5439, 0.796], ["C", "2i", 0.188, 0.6923, 0.0608], ["C", "2i", 0.2463, 0.4691, 0.9026], ["C", "2i", 0.263, 0.5445, 0.0364], ["C", "2i", 0.2229, 0.3152, 0.6196], ["C", "2i", 0.3055, 0.9385, 0.4457], ["C", "2i", 0.3418, 0.0708, 0.2305], ["C", "2i", 0.382, 0.9036, 0.5744], ["C", "2i", 0.4231, 0.0349, 0.3704], ["O", "2i", 0.1565, 0.0272, 0.1928], ["O", "2i", 0.2645, 0.0844, 0.9133], ["O", "2i", 0.4625, 0.1396, 0.1581]], "relaxed_in": "r²SCAN+rVV10", "starting_structure": "a measured one from the Crystallography Open Database"}, "values": {"electron_mass_mₑ": 7.9, "electron_masses_by_direction_mₑ": {"at 3° from [101]": 2.9, "at 19° from [10−1]": 31, "normal to the ac plane": "over 50"}, "electron_mass_within_layers_mₑ": 5.6, "electron_density_of_states_mass_mₑ": 7.7, "effective_density_of_conduction_states_at_300_K_per_cm3": 5.4e+20, "conduction_bottom_at": "zone-boundary point k = (0, 0, 0.5)", "distance_to_the_next_conduction_band_of_its_spin_eV": 0.2, "distance_to_the_conduction_bottom_of_the_other_spin_eV": 0.03, "hole_mass_mₑ": 14, "hole_masses_by_direction_mₑ": {"at 2° from [101]": 5.0, "at 20° from [10−1]": "over 50", "at 2° from the normal to the ac plane": "over 50"}, "hole_mass_within_layers_mₑ": 9.6, "hole_density_of_states_mass_mₑ": 6.6, "effective_density_of_valence_states_at_300_K_per_cm3": 4.2e+20, "valence_top_at": "Γ", "distance_to_the_next_valence_band_of_its_spin_eV": 0.08, "distance_to_the_valence_top_of_the_other_spin_eV": 0.36}, "ground_state": {"method": "r²SCAN+rVV10", "program": "dft", "energy_above_hull_meV_per_atom": 194, "magnetic_order": "ferromagnetic", "kind_of_order_is_decided_in_this_method": false}, "notes_on_the_results": {"notes": ["Electrons, whose edge lies at the zone-boundary point k = (0, 0, 0.5): 2.93 mₑ at 3° from [101], 31.0 at 19° from [10−1] and 130 normal to the ac plane, with a harmonic mean of 7.86. Within the layers the mass runs from 2.93 mₑ at 2° from [101] to 65 at 23° from [1−1−1], with a harmonic mean of 5.61, or 5.54 with the heavier counted as 50. Their density-of-states mass, that of one band with both spins which would hold as many carriers as all their valleys do, is 7.70 mₑ. At the edge's own wavevector, the next band of its spin lies 0.25 eV higher. Among the states within 0.1 eV of the edge, that vertical distance falls to about 0.20 eV. The other spin's edge lies about 0.03 eV higher.", "Holes, whose edge lies at Γ: 4.97 mₑ at 2° from [101], 93 at 20° from [10−1] and 150 at 2° from the normal to the ac plane, with a harmonic mean of 13.7. Within the layers the mass runs from 4.97 mₑ along [101] to 120 at 23° from [1−1−1], with a harmonic mean of 9.56, or 9.04 with the heavier counted as 50. Their density-of-states mass, that of one band with both spins which would hold as many carriers as all their valleys do, is 6.56 mₑ. At the edge's own wavevector, the next band of its spin lies 0.14 eV lower. Among the states within 0.1 eV of the edge, that vertical distance falls to about 0.08 eV. The other spin's edge lies about 0.36 eV lower.", "The gap of these bands, 1.47 eV, is well under HSE06's, 3.21, but HSE06 can overstate the gaps of such compounds, so either may be the nearer.", "The remaining notes are on the crystal's structure and ground state.", "Its volume ends 6% smaller than in the measured structure from which it began. The calculation leaves out thermal and zero-point expansion.", "The magnetic order is undecided, since the lowest states are too close to rank with confidence.", "The gap depends on the order: in r²SCAN+rVV10 and on the same k-points, another state, with opposed spins and no net moment, has a gap that is 0.06 eV wider."]}, "run_times": {"this_property": ["r²SCAN+rVV10 single point with band energies, 4 runs (55 atoms, 96 k-points, spin-polarised): from 90 s (bands at 58 k-points) to 2.4 min (bands at 320 k-points) on 16 vCPUs (AMD EPYC), summing to 7.9 min.", "BoltzTraP2, band interpolation and Boltzmann transport (55 atoms, 6 bands, 322 irreducible k-points): 3 s on 4 vCPUs (AMD EPYC).", "Together these used 2.1 vCPU-hours."]}}